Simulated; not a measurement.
{"formula": "Hf3RhIr2Al3", "space_group": "P-62m", "property": "optical response and colour of a metal", "method": {"name": "r²SCAN", "program": "dft", "known_error": "In our tests on 21 metals, its reflectance near 633 nm missed the measured one by 4 percentage points in the median, but by 19 to 28 in copper, TiN and AuAl₂, and in an earlier test by 38 in VN."}, "notes": ["The spectrum is that of independent particles, without local fields or spin–orbit coupling. The free electrons' damping isn't calculated, but taken as 0.1 eV. The transitions between bands are smeared by 0.1 eV, and their lifetimes, which would smooth peaks and dips, are left out.", "A reflectance is a flat surface's at normal incidence, and the colour is that of its mirror reflection in daylight. They and ε are means over polarisations. The film is free-standing and has that mean ε, and the sunlight is AM1.5G. The sphere is far smaller than the wavelength, and a value for a range is a mean over photon energy.", "The lowest plasmon is taken as the first energy at which ε₁ rises through zero with an ε₂ under 2, or under 5 if that zero is sharp. The strongest peak of energy loss can lie far higher. Over 8 eV ε₁ often grazes zero, so the plasmon can be many eV wide, and another zero could have counted. Its energy hasn't been tested against measurement."], "values": {"unscreened_plasma_energy_of_free_electrons_eV": 3.6, "least_unscreened_plasma_energy_over_polarisations_eV": 2.47, "polarisation_of_plasmon_and_onset": "along c", "lowest_plasmon_eV": 18.23, "interband_onset_eV": null, "reflectance_percent": {"450 nm": 56, "550 nm": 48, "633 nm": 49, "650 nm": 49}, "permittivity_at_633_nm": {"ε1": 10, "ε2": 20}, "interband_ε2": {"0.5 eV": 81, "0.75 eV": 36, "1 eV": 18, "1.25 eV": 14, "1.5 eV": 13, "2 eV": 20, "3 eV": 14, "5 eV": 12}, "colour_CIELAB": {"L*": 76, "a*": 1, "b*": -6, "C*": 6}, "sunlight_absorbed_by_an_opaque_piece_percent": 47, "daylight_through_a_10_nm_film_percent": 21, "width_of_hyperbolic_range_eV": 0.0, "absorption_of_a_small_sphere_in_water_um2_per_um3": {"400 to 700 nm": 12, "700 to 1350 nm": 6.3}, "mean_interband_ε2_from_800_to_2500_nm": 27}, "structure": {"cell": {"a": 7.197, "c": 3.391}, "sites": [["Hf", "3f", 0.4033, 0, 0], ["Rh", "1a", 0, 0, 0], ["Ir", "2d", "1/3", "2/3", 0.5], ["Al", "3g", 0.7404, 0, 0.5]], "relaxed_in": "r²SCAN", "starting_structure": "a calculated one from the Open Quantum Materials Database"}, "ground_state": {"method": "r²SCAN", "program": "dft", "energy_above_hull_meV_per_atom": 1, "magnetic_order": "none"}, "notes_on_the_results": {"notes": ["The free electrons' plasma energy is 3.60 eV (2.5 across c and 5.2 along c). The plasmon is given for light polarised along c, where the crystal conducts best. That polarisation's ε₁ first rises through zero at 1.49 eV, but with an ε₂ of 9.9 that is too damped to count as a plasmon. The lowest zero that is sharp, or has little loss, is the plasmon at 18.23 eV.", "Up to 8 eV, the mean ε₂ of the transitions between bands has a local peak of 25 at 2.6 eV. For light polarised along c, the ε₂ of the transitions between bands is already over 1 at 0.3 eV, the lowest energy that is looked at, so no onset is given. A clear window, in which it stays under 1 just above the plasmon, is looked for only where the plasmon lies under 5 eV.", "At 633 nm, depending on the polarisation, it reflects 52% across c and 43% along c, a contrast of 9 points.", "Between 0.5 and 5 eV, a small sphere of it in water absorbs with its most prominent peak at 1.44 eV, where its cross-section for each volume is 8.1 μm² per μm³ and ε is −2.0 + 10i for the polarisation that absorbs most. By 5 eV that cross-section has risen further, to 44. The sphere's plasmon needs ε₁ near −3.5 and a small ε₂.", "From 0.98 eV to 1.49 eV, ε₁ is negative for one polarisation and positive for another, and that is the widest of several such stretches. But to count as hyperbolic it has to be larger in size than ε₂ in both, and no such range is 0.05 eV wide. Within that stretch it comes nearest at 1.30 eV, where ε is 8.6 + 15i across c and −6.3 + 12i along c."]}, "run_times": {"this_property": ["r²SCAN single point with independent-particle optics (9 atoms, 468 k-points, 76 empty bands, k·p interpolation between the k-points): 65 min on 4 vCPUs (AMD EPYC)."]}}